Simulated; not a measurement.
{"formula": "Rb2CeAg2Te4", "space_group": "C2/m", "property": "effective masses", "method": {"name": "r²SCAN+rVV10 without spin–orbit coupling or phonons, as the bare bands' conductivity masses, averaged over each edge's carriers at 300 K", "program": "The DFT code and BoltzTraP2 26.3.1"}, "notes": ["A carrier's mass is the harmonic mean over directions.", "The distance to the next band is the least at one k-point, among the states within 0.1 eV of the edge.", "A density-of-states mass gives the effective density of states at 300 K, and can lie under the conductivity mass where a band isn't parabolic.", "Spin–orbit coupling on its heavy atoms can change the masses markedly.", "Values are capped at 50 mₑ. A heavier mass is only rough, and the interpolation's noise can make it far too light.", "Coordinates of k are in the reciprocal axes of the conventional cell.", "The remaining notes are on the crystal's structure and ground state.", "r²SCAN leaves the 4f electron of trivalent Ce at the Fermi level, which can make an insulator a metal. A partly filled 4f shell has several states in r²SCAN, and a calculation can end in one that is up to 0.1 eV per atom above the lowest.", "The ground state's two gaps alone don't show whether spin–orbit coupling has inverted the bands.", "r²SCAN+rVV10 puts Cu's and Ag's filled d levels too high, so such a compound's gap is typically 0.6 to 1.1 eV too narrow, and can close."], "caution": "Some of these results are doubtful; see the notes after them.", "values": {"electron_mass_mₑ": 29, "electron_masses_by_direction_mₑ": {"along b": 9.9, "at 4° from c": "over 50", "at 4° from the normal to the bc plane": "over 50"}, "electron_density_of_states_mass_mₑ": 24, "effective_density_of_conduction_states_at_300_K_per_cm3": 3e+21, "conduction_bottom_at": "zone-boundary point k = (0.5, 0.5, −0.5)", "distance_to_the_next_conduction_band_eV": 0.01, "hole_mass_mₑ": 1.0, "hole_masses_by_direction_mₑ": {"along b": 0.38, "along a": 4.4, "normal to the ab plane": 38}, "hole_density_of_states_mass_mₑ": 2.6, "effective_density_of_valence_states_at_300_K_per_cm3": 1e+20, "valence_top_at": "Γ", "distance_to_the_next_valence_band_eV": 0.29}, "structure": {"cell": {"a": 16.332, "b": 4.52, "c": 8.595, "beta": 109.48}, "sites": [["Rb", "4i", 0.1341, 0, 0.5713], ["Ag", "4i", 0.317, 0, 0.0128], ["Ce", "2a", 0, 0, 0], ["Te", "4i", 0.1965, 0, 0.1944], ["Te", "4i", 0.487, 0, 0.2401]], "relaxed_in": "r²SCAN+rVV10", "starting_structure": "a calculated one from the Alexandria database"}, "ground_state": {"method": "r²SCAN+rVV10", "program": "dft", "energy_above_hull_meV_per_atom": 0, "magnetic_order": "none"}, "notes_on_the_results": {"notes": ["Electrons, whose edge lies at the zone-boundary point k = (0.5, 0.5, −0.5): 9.86 mₑ along b, 450 at 4° from c and 3400 at 4° from the normal to the bc plane, with a harmonic mean of 28.9. Their density-of-states mass, with all bands and valleys, is 24.1 mₑ. At the edge's own wavevector, the next band lies 0.04 eV higher. Among the states within 0.1 eV of the edge, that vertical distance falls to about 0.01 eV.", "HSE06 puts the conduction bottom near k = (0.17, 0.5, −0.17), so the electrons' masses may differ from these.", "The gap of these bands, 0.21 eV, is well under HSE06's with spin–orbit coupling, 0.61, so their edges may be other states than the real ones, or have other shapes.", "The conduction band may be cerium's 4f, which r²SCAN misplaces.", "The remaining notes are on the crystal's structure and ground state.", "Its Ce comes out tetravalent, with no moment, which is doubtful in a compound without N, O, F or Cl: in our tests Ce was trivalent in all 30 such compounds that had a gap and a measured structure, though most of their formulas ask for that. So the real crystal, if it exists, may have moments on Ce, and then a narrower gap or none, whatever the method's usual error."], "on_the_method": {"known_error": "We have no test on bands as narrow as its electrons', whose masses depend strongly on the functional, and whose real carriers often hop as small polarons."}}, "run_times": {"this_property": ["r²SCAN+rVV10 single point with band energies, 5 runs (9 atoms, 80 k-points): from 12 s (bands at 299 k-points) to 34 s (bands at 320 k-points) on 16 vCPUs, summing to 2.1 min.", "r²SCAN+rVV10 single point with band energies (9 atoms, 80 k-points, bands at 1 k-point): 20 s on 4 vCPUs (Intel Xeon).", "BoltzTraP2, band interpolation and Boltzmann transport (9 atoms, 9 bands, 573 irreducible k-points): 14 s on 4 vCPUs (Intel Xeon).", "Together these used 36 vCPU-minutes."]}}